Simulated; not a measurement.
{"formula": "KIr(HF2)F4", "space_group": "P1", "property": "magnetic ground state among collinear orders", "method": {"name": "r²SCAN", "program": "The DFT code, and the DFT code for spin–orbit coupling, in r²SCAN's locally collinear form", "known_error": "On insulators without a U in our tests, it told rightly whether a magnet has a net moment or is an antiferromagnet in 124 of 135, missed measured ordered moments by 0.4 μB on average, and gave an order to 9 of 22 that really have none. Its competing phases and elements may have used any of our builds. Put on one zero, their energies agreed within 0.13 meV per atom in nine of ten, but about one magnetic run in fifty ended in another state."}, "notes": ["The moments are spins alone, and a site's is that within a sphere whose radius is about 0.4 of its atom's shortest bond. That holds only a third to three quarters of a 4d or 5d ion's spin.", "A label such as F3 counts that element's sites, in the structure's order.", "The values with spin–orbit coupling rest on a further run, with no atom moved and the spins started along c. All the others leave it out.", "The magnetic orders were compared without spin–orbit coupling, which is strong on Ir, and can change which is lowest."], "caution": "Some of these results are doubtful; see the notes after them.", "structure": {"cell": {"a": 5.006, "b": 5.476, "c": 5.393, "alpha": 91.67, "beta": 95.72, "gamma": 118.59}, "sites": [["K", "1a", 0, 0, 0], ["Ir", "1a", 0.8174, 0.3827, 0.5447], ["H", "1a", 0.3195, 0.8748, 0.5397], ["F", "1a", 0.1442, 0.711, 0.3981], ["F", "1a", 0.4952, 0.0538, 0.6903], ["F", "1a", 0.5778, 0.2533, 0.2212], ["F", "1a", 0.6341, 0.6053, 0.627], ["F", "1a", 1.0064, 0.1591, 0.4742], ["F", "1a", 1.062, 0.5101, 0.8673]], "relaxed_in": "r²SCAN", "starting_structure": "a calculated one from the Alexandria database"}, "values": {"magnetic_order": "ferromagnetic", "kind_of_order_is_decided_in_this_method": false, "net_moment_μB_per_formula_unit": 1.0, "magnetisation_T": 0.091, "site_moments_μB": {"Ir": 0.49, "F3": 0.07, "F4": 0.07, "F5": 0.06, "F6": 0.06}, "with_spin_orbit": {"sizes_of_spin_moments_μB": {"Ir": 0.37}, "net_spin_moment_μB_per_formula_unit": 0.76}, "without_it_on_the_same_k_points": {"sizes_of_spin_moments_μB": {"Ir": 0.49}, "net_spin_moment_μB_per_formula_unit": 1.0}, "list_of_orders": [{"order": "spins opposed in none of the Ir–Ir pairs at 5.01 Å, all at 5.37 Å and none at 5.39 Å", "energy_meV_per_magnetic_atom": -0.1}, {"order": "spins opposed in none of the Ir–Ir pairs at 5.01 Å, all at 5.37 Å and all at 5.39 Å", "energy_meV_per_magnetic_atom": 0.0}, {"order": "parallel spins", "energy_meV_per_magnetic_atom": 0}, {"order": "spins opposed in none of the Ir–Ir pairs at 5.01 Å, none at 5.37 Å and all at 5.39 Å", "energy_meV_per_magnetic_atom": 0.0}, {"order": "spins opposed in all of the Ir–Ir pairs at 5.01 Å, all at 5.37 Å and none at 5.39 Å", "energy_meV_per_magnetic_atom": 0.0}]}, "ground_state": {"method": "r²SCAN", "program": "The DFT code, and the DFT code for spin–orbit coupling, in r²SCAN's locally collinear form", "energy_above_hull_meV_per_atom": 27}, "notes_on_the_results": {"notes": ["By their coarse meshes of k-points, the list's energies can be several meV off.", "The lowest orders that were compared lie within 1 meV per magnetic atom of each other, so in this method the crystal would order only below about 10 K, if at all, unless other pairs of spins couple more strongly.", "The crystal's relaxation moved far from the starting structure.", "The magnetic order is undecided, since the lowest states are too close to rank with confidence. One of them has opposed spins and no net moment, and the values are for another.", "No state is clearly lower than this one, of those found from 13 collinear starts. The list's distances and energies, per Ir, are from rougher runs with fewer k-points, on the structure relaxed from parallel spins. With the full k-points, and relaxed only where that promised a gain, the best other state lies 0.1 meV per Ir lower. That is so slight that parallel spins are shown by convention. The gap depends on the order: in r²SCAN and on the same k-points, another state, with opposed spins and no net moment, has a gap that is 0.08 eV wider. The list leaves out further states, from +0.1 up.", "Without a U, the gap in r²SCAN of a compound with moments on an open d shell can be several times too narrow.", "The two runs' gaps are 0.88 eV with the coupling and 0.91 eV without it, and the gap that is given adds that change to the ground state's own. The spins' common axis was held where it started, and another may be lower in energy.", "With spin–orbit coupling, Ir's spin density can point many ways within each atom, and r²SCAN has no unique form for that. The run with it takes the locally collinear form, which follows the spin's direction at each point. The gap and Ir's spin can depend strongly on that choice, and on the code. The projected form, which is the DFT code's default and takes only the spin along one axis, tends to give narrower gaps, and the multicollinear form wider ones. None is known to be the most accurate.", "The integral of the spin density's size, whatever its direction, is 1.09 μB per formula unit with the coupling and 1.08 without it."]}}